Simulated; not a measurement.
{"formula": "LaMg2Sb2", "space_group": "P-3m1", "property": "electric field gradients and quadrupole couplings", "method": {"name": "r²SCAN+rVV10", "program": "dft", "known_error": "In our tests on 74 crystals, 83 quadrupole couplings of various elements lay typically 10% from the measured ones, and within 25% four times in five, though small ones can be far off."}, "notes": ["The gradients are for atoms at rest. Vzz is the tensor's principal value of largest size. A coupling is the size of eQVzz/h, for the isotope's tabulated quadrupole moment Q (Stone, IAEA, INDC(NDS)-0833, 2021).", "Spin–orbit coupling is left out, which can move the gradients at and beside Sb. In our tests it moved some heavy elements' by next to nothing, and Bi's in Bi₂Se₃ by over half."], "caution": "Some of these results are doubtful; see the notes after them.", "structure": {"cell": {"a": 4.672, "c": 7.61}, "sites": [["La", "1a", 0, 0, 0], ["Mg", "2d", "1/3", "2/3", 0.3644], ["Sb", "2d", "1/3", "2/3", 0.7455]], "relaxed_in": "r²SCAN+rVV10", "starting_structure": "a calculated one from the Alexandria database"}, "values": {"sites": {"La": {"Vzz_1e21_V_per_m2": -0.16, "asymmetry": 0.0, "isotope": "139La", "quadrupole_coupling_size_MHz": 0.78, "highest_NQR_line_MHz": 0.167}, "Mg": {"Vzz_1e21_V_per_m2": -0.05, "asymmetry": 0.0, "isotope": "25Mg", "quadrupole_coupling_size_MHz": 0.223, "highest_NQR_line_MHz": 0.067}, "Sb": {"Vzz_1e21_V_per_m2": -0.95, "asymmetry": 0.0, "Vzz_axis": "along c (towards a neighbouring Mg)", "isotope": "121Sb", "quadrupole_coupling_size_MHz": 12.4, "highest_NQR_line_MHz": 3.73}}}, "ground_state": {"method": "r²SCAN+rVV10", "program": "dft", "energy_above_hull_meV_per_atom": 0, "magnetic_order": "none"}, "notes_on_the_results": {"notes": ["By Löwdin's projections, Sb's p orbital along the axis of Vzz holds 1.52 electrons, and the two across it 1.51 each on average. These counts move charge from anions to cations, so they compare only between sites with like neighbours, and to about 0.03 electron. In our tests an imbalance of under 0.2 electron followed the gradient poorly.", "At La and Mg, a coarser mesh of k-points may change the gradient by up to a quarter, or by 0.04 × 10²¹ V/m² where it is small."]}, "run_times": {"this_property": ["r²SCAN+rVV10 single point with electric field gradients, 2 runs (5 atoms): 9 s (1,728 k-points) and 11 s (3,300 k-points) on 16 vCPUs (AMD EPYC).", "r²SCAN+rVV10 single point (5 atoms, 756 k-points): 15 s on 4 vCPUs (AMD EPYC).", "Together these used 6.3 vCPU-minutes."]}}